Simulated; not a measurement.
{"formula": "Ag2Al2SeS3", "space_group": "C2", "property": "point defect", "of": {"defect": "N on S's site", "site": ["S", "2b", 0, 0.7198, 0.5]}, "method": {"name": "r²SCAN supercell at one k-point, searched from several starting structures in PBEsol, corrected for its size, and set against HSE06's band edges", "program": "VASP 6.6.1, with our DFT code for the band edges and the permittivity, and pydefect 0.10.1 for the correction", "known_error": "Twenty-four acceptors' levels were 0.26 eV from measured ones on average, and mostly too deep; formation energies were 0.5 eV off for Schottky and Frenkel pairs, nearly all in halides, and a like calculation of neutral oxygen vacancies was 0.8 eV off."}, "notes": ["Charges from +1 to −1 were calculated, in a supercell of 48 atoms whose images lie 10.5 Å apart. There, at one mean-value k-point, away from Γ, VASP relaxed nine defect structures with PBEsol, and then, with r²SCAN, the best at each charge that the defect held. A relaxation stops, often at its first step in the second functional, once it is predicted to gain under 4 meV more in the first or 8 meV in the second, and that gain is counted. One that runs out of steps may have up to 50 meV left. The size correction (after Kumagai and Oba) uses a static permittivity of 7.7 to 8.0 by axis. Of two sites it is on the one that is lowest at a charge of −1, by 0.06 eV in PBEsol. Its other charges were started only there, and on another site its levels may differ.", "N₂ is taken as no richer than at 1000 K and 1 bar, and all else is at 0 K.", "The remaining notes are on the crystal's structure and ground state.", "r²SCAN puts Cu's and Ag's filled d levels too high, so such a compound's gap is typically 0.6 to 1.1 eV too narrow, and can close."], "caution": "Some of these results are doubtful; see the notes after them.", "structure": {"cell": {"a": 11.923, "b": 5.751, "c": 5.847, "beta": 118.53}, "sites": [["Ag", "4c", 0.1339, 0, 0.871], ["Al", "4c", 0.127, 0.5177, 0.3822], ["Se", "2a", 0, 0.2957, 0], ["S", "2b", 0, 0.7198, 0.5], ["S", "4c", 0.2508, 0.267, 0.7026]], "relaxed_in": "r²SCAN", "starting_structure": "a calculated one from the Open Quantum Materials Database"}, "values": {"host_band_gap_eV": 2.91, "stable_charges": [0, -1], "transition_levels": [{"charges": "0/-1", "above_valence_band_eV": 0.84, "below_conduction_band_eV": 2.07}], "formation_energy_with_fermi_level_at_valence_band_top_eV": {"+1": 2.76, "0": 2.63, "-1": 3.47}, "formation_energy_with_fermi_level_in_mid_gap_eV": 2.02, "growth_for_these_energies": {"favours_the_defect": "most", "chemical_potentials_from_elements_at_0_K_eV": {"N": -1.03, "S": -0.69}, "in_equilibrium_with": ["N₂ gas at 1000 K and 1 bar", "solid AgAlS₂ from the Materials Project", "solid AlN from the Materials Project", "solid Ag₉AlSe₆ from the Materials Project"]}, "unpaired_electrons": {"0": 1, "-1": 0}}, "ground_state": {"method": "r²SCAN", "program": "our DFT code", "energy_above_hull_meV_per_atom": 3, "magnetic_order": "none"}, "notes_on_the_results": {"notes": ["Aligned by the mean electrostatic potential, HSE06's valence-band top lies 0.52 eV below r²SCAN's, and its conduction-band bottom 0.11 eV above r²SCAN's, whose gap is 2.29 eV with the supercell's settings. Unless it is said below, a deep level stays put while those edges move, so its depth changes by that edge's shift.", "No positive state was found to be stable in the gap (though the crossing (+1/0) lies only 0.13 eV inside the valence band).", "At a charge of −1, it has 2 Al at 1.80 Å and 2 Ag at 2.26 Å, where S had 2 Al at 2.26 Å and 2 Ag at 2.56 Å, and lies 0.3 Å off the site. At a charge of 0, with one unpaired electron and 51% of the atoms' spin on one N and two Ag, it has 2 Al at 1.83 Å and 2 Ag at 2.25 Å, where S had 2 Al at 2.26 Å and 2 Ag at 2.56 Å, and lies 0.3 Å off the site.", "These energies put the crystal 3 meV per atom above its competing phases of other formulas, which is within the functional's error, so it is taken as level with them, which narrows the chemical potentials' range or fixes them.", "The following capture's numbers are only for information, and aren't settled, since its level may in truth be shallow. At a charge of 0 the defect can capture an electron from the conduction-band bottom, which frees 2.07 eV. The atoms then move, by 3.3 amu^½ Å in mass-weighted distance, and give 0.17 eV to phonons, so the emission peaks at 1.91 eV. Of that relaxation, 0.09 eV is the correction for the cell's size, mostly for the ions' polarisation beyond it. The motion and its forces are only those within the cell. They relax too little within the cell for the phonons' energy to be told from noise, but by a classical estimate the band is 0.22 eV wide at half its height at 300 K. As it came, that energy is 42 meV, for a Huang–Rhys factor of 3.9, which is only for information. The two states' parabolas cross 5.5 eV up, which is the classical barrier to capture without light. Any error in HSE06's gap passes into these energies.", "At a charge of +1, where it isn't stable, the last carriers may be the band's own, which only so small a cell holds near the defect. The depth of the level (0/−1) is nearly all the valence-band top's move to HSE06's and the size correction, so it may in truth be shallow. Only the nearest neighbours are listed, so longer bonds may be left out. HSE06 often makes so wide a gap too narrow, by a few tenths of an eV or, in the widest, by over 2 eV, so levels may lie further from one edge or both than is given, and one just inside the true gap may be missed. The edges' error also passes into the formation energies of charged states, and of those with a shallow or localised carrier."]}, "run_times": {"this_property": ["Our DFT code, r²SCAN single point (8 atoms, 60 k-points): 9 s on 4 vCPUs (AMD EPYC).", "Our DFT code, HSE06 single point with band energies (8 atoms, 60 k-points, bands at 3 k-points): 57 s on 16 vCPUs (AMD EPYC).", "Our DFT code, r²SCAN single point with band energies (8 atoms, 5×5×5 k-mesh, bands at 4 k-points): 13 s on 4 vCPUs (AMD EPYC).", "Our DFT code, r²SCAN DFPT Γ-point phonons, permittivity and Born charges with their ground state (8 atoms, 96 k-points, further k-points of its own for the field's response): 37 s on 16 vCPUs (AMD EPYC).", "pydefect, finite-size charge corrections, 14 runs: 2 to 3 s each on 4 vCPUs (AMD EPYC), summing to 30 s.", "Its runs, timed or not, include those on the perfect crystal, and any on an element, but not those behind its hull of competing phases."]}}